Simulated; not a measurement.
{"formula": "Ho3CuSnS7", "space_group": "P6_3", "property": "relaxed structure and formation energy", "method": {"name": "r²SCAN", "program": "our DFT code", "known_error": "On compounds of trivalent lanthanides with 4f in the core in our tests, it missed measured volumes by 1.5% and five formation enthalpies by 0.1 eV per atom on average. Its competing phases and elements may have used one too. Put on one zero, their energies agreed within 0.13 meV per atom in nine of ten, but about one magnetic run in fifty ended in another state."}, "notes": ["A learned potential took the relaxation's first steps, and DFT finished it. No distortion of lower symmetry was looked for, except any that an order of spins or orbitals brings, so the crystal may be unstable against one.", "The values with spin–orbit coupling rest on a further run, with no atom moved. All the others leave it out.", "The hull is built from a list of measured and predicted phases of these elements, in the same method. Most of those were relaxed by a learned potential and then loosely by DFT, which in a few left the potential's cell as it was.", "A label such as S1 counts that element's sites, in the structure's order.", "Our list of phases has no other structure of this formula, so none was compared.", "Ho is calculated as trivalent, with its 4f electrons held in the core, so their moment and levels are left out. Its PAW file is pslibrary's, regenerated with an added f projector that was set by agreement with VASP.", "Holding 4f in the core leaves false steps in formation energy from one lanthanide to the next. The energy above the hull mostly cancels these steps. A frozen 4f shell overstates the lanthanides' contraction. In our r²SCAN tests against measured cells, insulators' volumes were typically 2% too large with Pr or Nd and 1 to 2% too small with Dy to Tm, against 0.5% too large with Y, La or Lu.", "r²SCAN puts Cu's and Ag's filled d levels too high, so such a compound's gap is typically 0.6 to 1.1 eV too narrow, and can close.", "Its values with spin–orbit coupling are our DFT code's without it, plus the changes that VASP finds in r²SCAN, since our DFT code can't add it with our PAW files that hold 4f electrons in the core."], "values": {"formation_energy_eV_per_atom": -1.658, "energy_above_hull_meV_per_atom": 21, "band_gap_eV": 1.81, "gap_is_direct": true, "least_direct_gap_eV": 1.81, "density_g_per_cm3": 5.92, "volume_Å3_per_atom": 21.06, "magnetic_order_without_4f_moments": "none", "formation_energy_with_spin_orbit_eV_per_atom": -1.652, "band_gap_with_spin_orbit_eV": 1.8, "least_direct_gap_with_spin_orbit_eV": 1.8, "dimensions_of_bonding": 3, "is_polar": true, "nearest_neighbours_Å": {"Cu–S": 2.21, "Sn–S": 2.38, "Ho–S": 2.71}, "neighbours": {"Ho": "7 S at 2.71 to 3.15 Å and 1 Cu at 3.12 Å [2 more S at 3.74 to 3.82 Å]", "Cu": "3 S at 2.21 Å, 3 Ho at 3.12 Å and 2 Cu at 3.12 Å [CuS₃ trigonal plane]", "Sn": "4 S (1 at 2.38 and 3 at 2.40 Å) [SnS₄ tetrahedron, angles 99 to 118°]", "S1": "1 Sn at 2.38 Å and 3 Ho at 2.82 Å", "S2": "1 Sn at 2.40 Å and 3 Ho (1 at 2.84, 1 at 2.87 and 1 at 3.15 Å)", "S3": "1 Cu at 2.21 Å and 3 Ho (1 at 2.71, 1 at 2.72 and 1 at 2.81 Å)"}, "shortest_distances_of_other_pairs_Å": {"Ho–Sn": 3.75}, "lowest_mixture_of_other_formulas": [{"formula": "Ho2S3", "space_group": "Ia-3", "share_of_atoms": 0.625, "formation_energy_eV_per_atom": -2.411, "structure_is_by_analogy": true}, {"formula": "Cu3SnS4", "space_group": "I-42m", "share_of_atoms": 0.222, "formation_energy_eV_per_atom": -0.435, "structure_is_from": "Alexandria"}, {"formula": "SnS2", "space_group": "P-3m1", "share_of_atoms": 0.083, "formation_energy_eV_per_atom": -0.492, "structure_is_from": "the Materials Project"}, {"formula": "Sn2S3", "space_group": "Pnma", "share_of_atoms": 0.069, "formation_energy_eV_per_atom": -0.491, "structure_is_from": "the Materials Project"}], "energy_above_that_mixture_meV_per_atom": 21}, "measured": ["Measured: density 6.01 g/cm³ (hexagonal, X-ray density).", "Measured: density 6.01 g/cm³ (hexagonal, calculated from X-ray cell)."], "structure": {"cell": {"a": 9.67, "c": 6.24}, "sites": [["Ho", "6c", 0.1542, 0.3603, 0], ["Cu", "2a", 0, 0, 0.1189], ["Sn", "2b", "1/3", "2/3", 0.4354], ["S", "2b", "1/3", "2/3", 0.8172], ["S", "6c", 0.082, 0.5599, 0.2533], ["S", "6c", 0.1178, 0.2621, 0.5842]], "relaxed_in": "r²SCAN", "before_relaxation": {"source": "a calculated one from the Materials Project", "space_group": "P6_3", "cell": {"a": 9.71, "c": 6.248}, "sites": [["Ho", "6c", 0.1523, 0.3595, 0], ["Cu", "2a", 0, 0, 0.1238], ["Sn", "2b", "1/3", "2/3", 0.4372], ["S", "2b", "1/3", "2/3", 0.8223], ["S", "6c", 0.0811, 0.5603, 0.2532], ["S", "6c", 0.1168, 0.2629, 0.5818]]}}, "notes_on_the_results": {"notes": ["Through its 7 S, Ho shares edges with 4 Ho, 1 Cu and 1 Sn, and corners with 6 Ho, 1 Cu and 2 Sn. Through its 3 S, Cu shares edges with 3 Ho, and corners with 3 Ho. Through its 4 S, Sn shares edges with 3 Ho, and corners with 6 Ho.", "The formation energy is relative to hcp Ho (taken without spin, though weak 5d moments would lower that metal by about 20 meV per atom in r²SCAN with 4f frozen), fcc Cu, grey Sn and orthorhombic S₈.", "The relaxed crystal is itself among the listed phases, one from the Materials Project, and the Materials Project or the COD lists a sample in its space group.", "No moments survive from a start with parallel spins.", "The band gap is direct, at a point near k = (0, 0, 0.36). Here k is in the reciprocal axes of the conventional cell.", "In VASP's r²SCAN, the gap with spin–orbit coupling is 1.80 eV, against 1.81 eV without it."]}, "run_times": {"relaxation_and_ground_state": ["The learned potential PET-OMat, first guess at the structure, which DFT may not use (24 atoms): 8 s on 4 vCPUs (AMD EPYC).", "Our DFT code, r²SCAN single point, 2 runs (24 atoms): 47 s (96 k-points) and 50 s (36 k-points, spin-polarised) on 4 vCPUs (AMD EPYC).", "Our DFT code, r²SCAN relaxation (24 atoms, 36 k-points, 6 steps): 20 s on 16 vCPUs (AMD EPYC).", "Our DFT code, r²SCAN single point with band energies, 2 runs (24 atoms, 36 k-points): 19 s (bands at 13 k-points) and 28 s (bands at 53 k-points) on 16 vCPUs (AMD EPYC)."]}}